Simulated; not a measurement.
{"formula": "Zr2ON2", "space_group": "P1", "property": "refractive index and optical absorption", "method": {"name": "r²SCAN by independent particles, moved to HSE06's gap, without excitons, local fields, phonons or spin–orbit coupling", "program": "dft", "known_error": "In our tests on 54 crystals with direct gaps over 1.2 eV, it missed the refractive index measured below the gap by 3% on average, while Abbe numbers were about a quarter too high, and absorption near the edge was often only half the measured."}, "notes": ["The onsets share the error of HSE06's gap. In our tests on 150 semiconductors to which it gave 1 to 4 eV, HSE06 missed the measured gap by 0.3 eV on average, and was up to about 1 eV too narrow in ionic ones.", "The remaining notes are on the crystal's structure and ground state.", "The gap in r²SCAN is typically 20 to 30% too narrow, by our tests."], "caution": "The crystal's structure or ground state is in some doubt; see the notes after the results.", "structure": {"cell": {"a": 8.776, "b": 8.777, "c": 8.784, "alpha": 109.26, "beta": 109.42, "gamma": 109.55}, "sites": [["Zr", "1a", 0, 0, 0], ["Zr", "1a", 0.0013, 0.5014, 0.5112], ["Zr", "1a", 0.0399, 0.7513, 0.2844], ["Zr", "1a", 0.2193, 0.4704, 0.2501], ["Zr", "1a", 0.2425, 0.2879, 0.5348], ["Zr", "1a", 0.2484, 0.787, 0.036], ["Zr", "1a", 0.2773, 0.0266, 0.7485], ["Zr", "1a", 0.4685, 0.2497, 0.2164], ["Zr", "1a", 0.4869, 0.5004, 0], ["Zr", "1a", 0.5026, 0.9899, 0.4947], ["Zr", "1a", 0.5292, 0.755, 0.7889], ["Zr", "1a", 0.7117, 0.9684, 0.2524], ["Zr", "1a", 0.7499, 0.712, 0.4634], ["Zr", "1a", 0.7517, 0.2057, 0.9668], ["Zr", "1a", 0.791, 0.5335, 0.7518], ["Zr", "1a", 0.9713, 0.2475, 0.7163], ["O", "1a", 0.2383, 0.2205, 0.2726], ["O", "1a", 0.2599, 0.0358, 0.4814], ["O", "1a", 0.5386, 0.4895, 0.7652], ["O", "1a", 0.5554, 0.2806, 0.0208], ["O", "1a", 0.7222, 0.2733, 0.7377], ["O", "1a", 0.7619, 0.7712, 0.7298], ["O", "1a", 0.7681, 0.7325, 0.2262], ["O", "1a", 0.9474, 0.4671, 0.2242], ["N", "1a", 0.0101, 0.2414, 0.9705], ["N", "1a", 0.0321, 0.7737, 0.5392], ["N", "1a", 0.0427, 0.5305, 0.7724], ["N", "1a", 0.2295, 0.9943, 0.9582], ["N", "1a", 0.2331, 0.2614, 0.7717], ["N", "1a", 0.2697, 0.7295, 0.2672], ["N", "1a", 0.2738, 0.5408, 0.53], ["N", "1a", 0.4539, 0.7227, 0.9865], ["N", "1a", 0.4633, 0.5065, 0.2343], ["N", "1a", 0.4884, 0.9608, 0.7317], ["N", "1a", 0.514, 0.0463, 0.2763], ["N", "1a", 0.7278, 0.4576, 0.4721], ["N", "1a", 0.7375, 0.9634, 0.5154], ["N", "1a", 0.7731, 0.0113, 0.0446], ["N", "1a", 0.9683, 0.2265, 0.4531], ["N", "1a", 0.9829, 0.7618, 0.0349]], "relaxed_in": "r²SCAN", "starting_structure": "a calculated one from the Materials Project"}, "values": {"refractive_index_at_long_wavelengths": 2.57, "electronic_permittivity": 6.61, "refractive_index_at_589_nm": 2.7, "refractive_index_at_589_nm_by_polarisation": {"at 49° from a": 2.67, "nearly perpendicular to the bc plane": 2.71, "at 33° from b": 2.72}, "birefringence_at_long_wavelengths": 0.043, "birefringence_at_589_nm": 0.054, "abbe_number": 15, "onset_of_direct_absorption_at_1_per_μm_eV": 3.23, "onset_above_band_gap_eV": 0.49, "onset_of_direct_absorption_at_10_per_μm_eV": 3.86, "direct_absorption_at_589_nm_per_μm": 0, "efficiency_of_an_ideal_solar_cell_0.5_μm_thick_by_direct_absorption_percent": 2.9}, "ground_state": {"method": "r²SCAN", "program": "dft", "energy_above_hull_meV_per_atom": 7, "magnetic_order": "none"}, "notes_on_the_results": {"notes": ["Every transition is moved up by 0.71 eV, which makes the least direct gap 2.86 eV, as in HSE06. The band gap in HSE06 is 2.74 eV, and without phonons nothing is absorbed between the two.", "The transition across r²SCAN's least direct gap, at Γ, is weak: its Kane energy 2|p|²/m is 0.04 eV, as a mean over polarisations. The first transition at that point whose mean Kane energy is 1 eV or more lies 1.39 eV higher.", "Direct absorption that is under 1 per μm, but can still matter in a thick piece, begins at the least direct gap of 2.86 eV.", "Some polarisation reaches 1 per μm at 3.13 eV, and at 3.49 eV all of them do, a spread of 0.36 eV. The first polarisation lies at 47° from a and the last at 44° from a, 87° apart.", "Up to 10 eV, the mean ε₂, smoothed by 0.1 eV, has a peak of 7.9 at 6.3 eV.", "Sunlight (AM1.5G) offers 3.6 mA/cm² above the band gap of 2.74 eV, of which a film 500 nm thick on a mirror, with no reflection at its front, absorbs 1.3 by direct transitions. With only the radiative loss of a perfect absorber with that gap, a film's efficiency would be 2.9%.", "The remaining notes are on the crystal's structure and ground state.", "The crystal lies 7 meV per atom above another structure of this formula, one from the Materials Project in space group P1 too but with its atoms arranged differently."]}, "run_times": {"this_property": ["HSE06 single point with band energies (40 atoms, 3×3×3 k-mesh, bands at 8 k-points): 2.5 min on 32 vCPUs (Intel Xeon).", "r²SCAN single point with independent-particle optics (40 atoms, 48 k-points, 354 bands, k·p interpolation between the k-points): 4.6 min on 16 vCPUs (Intel Xeon).", "r²SCAN single point with independent-particle optics (40 atoms, 48 k-points, 1 k-point for the optics, 136 empty bands): 2.4 min on 16 vCPUs (Intel Xeon).", "Together these used 3.2 vCPU-hours."]}}